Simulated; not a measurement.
{"formula": "Mg4PdPt3", "space_group": "R-3m", "property": "Bader charges", "method": {"name": "r²SCAN, with Bader's analysis of the density", "program": "our DFT code", "known_error": "In our tests on over 100 crystals, our DFT code's and VASP's mean charges of an element differed by 0.01 e in the median, and by about 0.3 e at most, in perchlorates, where our DFT code's match a calculation with all the electrons."}, "notes": ["Sites are numbered by element in the order of the structure's list, and are given only where an element's atoms differ by 0.05 e or more.", "A Bader charge is not an oxidation state: in a salt it's usually smaller, and in an alloy it also counts how the atoms share the space.", "Our own script averages the atoms' charges, and gives any maximum of the density on a bond between two like atoms of a non-metal or metalloid to those atoms.", "Electrons between the atoms, as in an electride, count as an atom's unless the density has a maximum there.", "The values leave out spin–orbit coupling."], "values": {"mean_charges_e": {"Mg": 1.62, "Pd": -1.16, "Pt": -1.78}, "charges_of_unlike_sites_e": {"Pt1": -1.66, "Pt2": -1.83}, "mean_basin_volumes_Å3": {"Mg": 5.1, "Pd": 22.8, "Pt": 26.8}}, "structure": {"cell": {"a": 4.442, "c": 21.745}, "sites": [["Mg", "6c", 0, 0, 0.1251], ["Mg", "6c", 0, 0, 0.3751], ["Pd", "3a", 0, 0, 0], ["Pt", "3b", 0, 0, 0.5], ["Pt", "6c", 0, 0, 0.2501]], "relaxed_in": "r²SCAN", "starting_structure": "a calculated one from the Alexandria database"}, "ground_state": {"method": "r²SCAN", "program": "our DFT code", "energy_above_hull_meV_per_atom": 17, "magnetic_order": "none"}, "run_times": {"this_property": ["Our DFT code, r²SCAN single point with Bader charges (8 atoms, 864 k-points): 17 s on 4 vCPUs (AMD EPYC)."]}}